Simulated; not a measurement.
{"material": "GaN with Y on 16.7% of the cation sites, as a (0001) film at -1% biaxial strain", "wanted": "its permittivity, stiffness and piezoelectric constants", "series": ["GaN with 8 X on cation sites, in a cell of 48 formula units, as a film at -1% strain: the element X changes", "Wurtzites with 8 Y on cation sites, in a cell of 48 formula units, as a film at -1% strain: the host changes", "GaN with n Y on cation sites, in a cell of 48 formula units, as a film at -1% strain: the number n changes", "GaN with 8 Y on cation sites, in a cell of 48 formula units, as a film: the strain changes"], "method": "Plane-wave PAW DFT in our DFT code, at 0 K, in a neutral periodic cell of 48 formula units, Ga40Y8N48, with a smooth cutoff centred at 570 eV (510 in HSE06). Structures were searched with the learned potential PET-MAD, and relaxed on the forces of r²SCAN+rVV10. The cations are in one fixed quasi-random arrangement. The film is a bulk cell with no surfaces, whose plane is held at this strain from the same composition's stress-free wurtzite phase (positive is tensile). Its height is free. Values in r²SCAN, PBEsol and LDA are each relaxed again in that functional, on its own lattice. Gaps are between the last filled and the first empty level on four k-points that include Γ, after a search for lower electronic states, and HSE06's are on the r²SCAN+rVV10 structures. Optical permittivities and Born charges are by perturbation theory, on k-points that our DFT code refines. The ions' harmonic response, the stiffness and the Berry phases are by finite differences on a shifted 2×2×2 k-mesh.", "definitions": "Permittivities are relative and at fixed strain, stiffnesses are at fixed field, and piezoelectric constants are the proper ones. All are those of one domain, with no part from moving walls, hopping defects or a change of phase. Axis 3 is c, from a cation to the anion that it bonds along c, and the tensors are averaged about it. d33f = e33/C33 and e31f = e31 − e33·C13/C33 are a clamped film's, kt² = e33²/(e33² + ε₀·ε33·C33), and the sound speed is the longitudinal one at open circuit. Stiffnesses are the slopes of the stress in the strained state, and C13 is that of σ3. The effective polar frequency is that at which one vibration with all the Born charges' strength would give the ions' part of the permittivity. The shifts are means along axis 3, for a field or a strain along it, and linearity is tested only there. Coordinations are Hoppe's effective ones.", "known_errors": ["Mean errors of r²SCAN+rVV10 against measurements at room temperature, with marks that were set beforehand: undoped wurtzites' stiffness, 5% on 15 values (mark 10%); undoped wurtzites' piezoelectric constants, 17% on 6 values (mark 20%); undoped wurtzites' static permittivity, 8% on 5 values (mark 15%); d33 in wurtzite alloys other than AlScN, 57% on 4 values (mark 30%), which misses; their gain in d33, 37% on 6 changes with doping (mark 50%); wurtzites' optical permittivity, 12% on 11 values (mark 10%) and 37% on 5 changes with doping (mark 50%), which misses.", "For GaN alone, the sizes were off by these amounts: static permittivity +0 to +1% (2 values); stiffness −2 to +5% (5 values); optical permittivity +1% (1 value).", "Most alloys' measured values are films' or resonators', and laboratories differ by up to about half, so that error may not all be the method's. Strained films, GaN's piezoelectric constants and hosts other than AlN, GaN and ZnO weren't checked against measurements.", "Against denser k-meshes, in three alloys, the semilocal permittivities, stiffnesses and e33 moved by 0.2% at most, and the shears' e by under 2%.", "In 8 polar cells VASP, along our DFT code's patterns of shifts, differed on average by 12.6% in the ions' part of ε33, 1.2% in e33 and 0.3% in C33.", "In 12 nitride alloys, the standard deviation between two or three quasi-random arrangements was 0 to 8% in e33, 1 to 12% in d33f and 0 to 5% in ε33."], "phases": {"wurtzite": {"static_permittivity_33": {"r²SCAN+rVV10": 12.2, "r²SCAN": 12.31, "PBEsol": 12.89, "LDA": 12.43}, "static_permittivity_11": {"r²SCAN+rVV10": 10.45, "r²SCAN": 10.5, "PBEsol": 11.02, "LDA": 10.67}, "optical_permittivity_33": {"r²SCAN+rVV10": 5.86, "r²SCAN": 5.84, "PBEsol": 6.39, "LDA": 6.23}, "optical_permittivity_11": {"r²SCAN+rVV10": 5.71, "r²SCAN": 5.69, "PBEsol": 6.21, "LDA": 6.07}, "e33_C_per_m2": {"r²SCAN+rVV10": 1.13, "r²SCAN": 1.07, "PBEsol": 1.11, "LDA": 1.18}, "e31_C_per_m2": {"r²SCAN+rVV10": -0.65, "r²SCAN": -0.62, "PBEsol": -0.63, "LDA": -0.67}, "e15_C_per_m2": {"r²SCAN+rVV10": -0.43, "r²SCAN": -0.4, "PBEsol": -0.41, "LDA": -0.44}, "d33f_pm_per_V": {"r²SCAN+rVV10": 3.76, "r²SCAN": 3.59, "PBEsol": 3.9, "LDA": 3.91}, "e31f_C_per_m2": {"r²SCAN+rVV10": -1.1, "r²SCAN": -1.03, "PBEsol": -1.07, "LDA": -1.15}, "thickness_coupling_kt2_percent": {"r²SCAN+rVV10": 3.8, "r²SCAN": 3.4, "PBEsol": 3.7, "LDA": 4.0}, "C33_GPa": {"r²SCAN+rVV10": 301, "r²SCAN": 298, "PBEsol": 285, "LDA": 303}, "C11_GPa": {"r²SCAN+rVV10": 297, "r²SCAN": 296, "PBEsol": 283, "LDA": 299}, "C12_GPa": {"r²SCAN+rVV10": 144, "r²SCAN": 140, "PBEsol": 136, "LDA": 147}, "C13_GPa": {"r²SCAN+rVV10": 119, "r²SCAN": 116, "PBEsol": 114, "LDA": 124}, "C44_GPa": {"r²SCAN+rVV10": 72, "r²SCAN": 73, "PBEsol": 68, "LDA": 71}, "sound_speed_along_c_km_per_s": {"r²SCAN+rVV10": 7.25, "r²SCAN": 7.22, "PBEsol": 7.05, "LDA": 7.18}, "gap_eV": {"r²SCAN+rVV10": 2.36, "r²SCAN": 2.37, "PBEsol": 1.91, "LDA": 2.09, "HSE06": 3.26}, "lattice_constants_A": {"r²SCAN+rVV10": [3.252, 5.289], "r²SCAN": [3.259, 5.3], "PBEsol": [3.254, 5.293], "LDA": [3.225, 5.247]}, "what_explains_them_in_r²SCAN+rVV10": {"c_over_a": 1.627, "mean_u": 0.3785, "least_and_most_buckling_of_a_column_A": [0.34, 0.74], "volume_per_cation_site_A3": 24.21, "density_g_per_cm3": 5.961, "by_element": {"Ga": {"coordination": 4.0, "bond_A": 1.951, "bader_charge_e": 1.64, "born_charge_11_33_e": [2.65, 2.77], "shift_against_N_pm_per_MV_per_cm": 0.25, "shift_against_N_pm_per_percent_of_strain": 0.67}, "Y": {"coordination": 4.0, "bond_A": 2.205, "bader_charge_e": 1.99, "born_charge_11_33_e": [3.25, 3.46], "shift_against_N_pm_per_MV_per_cm": 0.47, "shift_against_N_pm_per_percent_of_strain": 2.74}, "N": {"coordination": 3.8, "bond_A": 1.97, "bader_charge_e": -1.7, "born_charge_11_33_e": [-2.75, -2.88]}}, "mean_stress_in_the_plane_GPa": -3.4, "effective_polar_frequency_11_33_per_cm": [526, 477], "ions'_part_of_the_permittivity_33": {"linear": 6.34, "between fields of ±1 MV/cm": 6.34}, "with_the_ions_clamped": {"e33_C_per_m2": -0.91, "C33_GPa": 401}, "ions'_part_of_e33_C_per_m2": {"linear": 2.04, "between strains of ±0.5%": 2.04}}}}, "changes": {"from": "GaN with Y on 16.7% of the cation sites, as a (0001) film at 0% biaxial strain", "the wurtzite phase's static permittivity along c": {"r²SCAN+rVV10": -0.35, "r²SCAN": -0.34, "PBEsol": -0.39, "LDA": -0.38, "methods_agree_on_the_sign": "yes"}, "the wurtzite phase's e33, in C/m²": {"r²SCAN+rVV10": -0.23, "r²SCAN": -0.22, "PBEsol": -0.24, "LDA": -0.25, "methods_agree_on_the_sign": "yes"}, "the wurtzite phase's d33 with its plane clamped, in pm/V": {"r²SCAN+rVV10": -1.04, "r²SCAN": -1.01, "PBEsol": -1.15, "LDA": -1.12, "methods_agree_on_the_sign": "yes"}, "the wurtzite phase's thickness coupling kt², in %": {"r²SCAN+rVV10": -1.7, "r²SCAN": -1.6, "PBEsol": -1.8, "LDA": -1.9, "methods_agree_on_the_sign": "yes"}, "the wurtzite phase's C33, in GPa": {"r²SCAN+rVV10": 18, "r²SCAN": 17, "PBEsol": 18, "LDA": 19, "methods_agree_on_the_sign": "yes"}}, "r²SCAN+rVV10_structure_of_the_wurtzite_phase": {"cell_A": [[9.755, 0.0, 0.0], [0.0, 11.264, 0.0], [0.0, 0.0, 10.578]], "fractional_positions": {"Ga": "0.0016 0.0009 0.9992; 0.1625 0.2472 0.9975; 0.9973 0.1626 0.2478; 0.1619 0.4084 0.2466; 0.9933 0.9998 0.4996; 0.1556 0.2503 0.4980; 0.9971 0.1666 0.7489; 0.1637 0.4101 0.7525; 0.0079 0.5040 0.9958; 0.1569 0.7559 0.0027; 0.0024 0.6748 0.2494; 0.1579 0.9254 0.2474; 0.9945 0.5002 0.5069; 0.1559 0.7560 0.4995; 0.9966 0.6677 0.7486; 0.1568 0.9207 0.7531; 0.3281 0.9995 0.0010; 0.4986 0.2517 0.0053; 0.3289 0.1740 0.2446; 0.5093 0.4023 0.2501; 0.5061 0.2444 0.4936; 0.3285 0.1591 0.7523; 0.3296 0.4901 0.0150; 0.4987 0.7521 0.9989; 0.5026 0.9262 0.2529; 0.5071 0.7530 0.5083; 0.4995 0.9192 0.7497; 0.8335 0.2523 0.9936; 0.6706 0.1608 0.2547; 0.6747 0.9967 0.5012; 0.8336 0.2495 0.5055; 0.6687 0.1630 0.7428; 0.8407 0.4189 0.7535; 0.6656 0.5006 0.0002; 0.8425 0.7500 0.9961; 0.8398 0.9195 0.2534; 0.6757 0.5000 0.5116; 0.8352 0.7491 0.5066; 0.6751 0.6721 0.7524; 0.8405 0.9148 0.7470", "Y": "0.3320 0.0052 0.4935; 0.5072 0.4004 0.7526; 0.3259 0.6719 0.2334; 0.3296 0.4913 0.4821; 0.3267 0.6709 0.7574; 0.6679 0.0030 0.9953; 0.8457 0.4126 0.2497; 0.6695 0.6748 0.2520", "N": "0.9972 0.0046 0.1846; 0.1583 0.2465 0.1825; 0.9943 0.1635 0.4364; 0.1337 0.4063 0.4280; 0.9975 0.0050 0.6854; 0.1636 0.2455 0.6872; 0.9978 0.1656 0.9344; 0.1671 0.4121 0.9395; 0.0251 0.5164 0.1775; 0.1461 0.7701 0.1823; 0.9964 0.6636 0.4376; 0.1451 0.9143 0.4297; 0.0044 0.5006 0.6931; 0.1443 0.7628 0.6830; 0.0036 0.6657 0.9328; 0.1644 0.9190 0.9395; 0.3306 0.0059 0.1939; 0.5047 0.2388 0.1891; 0.3288 0.1935 0.4267; 0.5290 0.4062 0.4377; 0.3264 0.9946 0.7021; 0.4960 0.2181 0.6739; 0.3326 0.1673 0.9405; 0.4956 0.4178 0.9590; 0.3365 0.4738 0.2045; 0.5013 0.7753 0.1765; 0.3323 0.6867 0.4514; 0.5197 0.9111 0.4364; 0.3222 0.4886 0.6894; 0.5168 0.7582 0.6911; 0.3270 0.6608 0.9754; 0.4807 0.9100 0.9316; 0.6718 0.9991 0.2038; 0.8317 0.2308 0.1773; 0.6731 0.1619 0.4406; 0.8338 0.4151 0.4588; 0.6722 0.9970 0.6928; 0.8331 0.2519 0.6909; 0.6630 0.1898 0.9247; 0.8383 0.4206 0.9431; 0.6569 0.4932 0.1810; 0.8509 0.7619 0.1791; 0.6694 0.6639 0.4602; 0.8350 0.9121 0.4407; 0.6843 0.5091 0.6957; 0.8371 0.7518 0.6903; 0.6687 0.6691 0.9422; 0.8522 0.9092 0.9294"}}, "run_times": ["one phase's search with PET-MAD, and its r²SCAN+rVV10 relaxations in our DFT code (96 atoms): 162 s on 4 vCPUs (AMD EPYC).", "one phase's search with PET-MAD, and its r²SCAN+rVV10 relaxations in our DFT code (96 atoms): 152 s on 8 vCPUs (AMD EPYC).", "one phase's r²SCAN+rVV10 relaxations in our DFT code as a clamped film, with starts and steps from PET-MAD (96 atoms): 125 s on 8 vCPUs (Intel Xeon).", "r²SCAN+rVV10 relaxations and responses to fields and strains, for 1 phase, in our DFT code (96 atoms): 7,137 s on 16 vCPUs (Intel Xeon).", "the phases relaxed again in r²SCAN, in our DFT code, with steps from PET-MAD (96 atoms): 99 s on 8 vCPUs (Intel Xeon).", "r²SCAN relaxations and responses to fields and strains, for 1 phase, in our DFT code (96 atoms): 4,986 s on 16 vCPUs (AMD EPYC).", "the phases relaxed again in PBEsol, in our DFT code, with steps from PET-MAD (96 atoms): 85 s on 8 vCPUs (Intel Xeon).", "PBEsol relaxations and responses to fields and strains, for 1 phase, in our DFT code (96 atoms): 6,564 s on 16 vCPUs (Intel Xeon).", "the phases relaxed again in LDA, in our DFT code, with steps from PET-MAD (96 atoms): 108 s on 8 vCPUs (AMD EPYC).", "LDA relaxations and responses to fields and strains, for 1 phase, in our DFT code (96 atoms): 3,256 s on 16 vCPUs (Intel Xeon).", "HSE06 single points in our DFT code, with a search for lower electronic states (96 atoms): 286 s on 16 vCPUs (Intel Xeon)."]}